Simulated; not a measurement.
{"formula": "CsCaHgBr5", "space_group": "C2/c", "property": "orbital make-up of the electronic states", "method": {"name": "r²SCAN+rVV10, with Löwdin's projections of the states", "program": "our DFT code", "known_error": "In our tests on 61 crystals, our DFT code and VASP agreed within 0.05 eV on a centre and 1 point on a share nine times in ten, but another choice of orbitals often changes a share by 10 to 60% of itself, and typically moves a centre by 0.1 eV, or by 0.3 for an early metal's d and 0.7 for a metal's p."}, "notes": ["Our DFT code projects the states on free atoms' orbitals, made orthogonal by Löwdin's method, and our own script averages over energy, so counts and shares are approximate.", "A shell's centre is the mean energy of the middle 80% of its filled states, over all its element's atoms, and its marks are the means around their 10% and 90% points. Its count includes its share of the bonds, so a formally empty shell has one too.", "Energies are from the valence-band top, and states are counted down to −17 eV. A shell may have gaps between its marks, so its centre is a mean and needn't be a level. Weight in a distant band can pull a mark far out, and the centre too.", "The shares of the highest filled and the lowest empty state are means over any states that are degenerate with them. Those within 0.3 eV can differ, since a flatter band nearby can outweigh that state.", "The empty d shell of Ca is projected on for the shares, and not for the counts.", "The empty d shell of Cs isn't projected on, so the other atoms' shares take in part of that weight.", "The d shell of Ca is wide enough to take in part of the neighbours' states, so its weight in the filled states can be too high.", "These states are calculated without spin–orbit coupling, which would split Br 4p, Cs 5p and Hg 5d.", "The remaining notes are on the crystal's structure and ground state.", "The gap of a halide in r²SCAN+rVV10 is typically 25 to 35% too narrow, by our tests.", "With spin–orbit coupling a gap in r²SCAN+rVV10 is usually too narrow, so it needn't be nearer the real one than the gap without."], "caution": "Some of these results are doubtful; see the notes after them.", "values": {"filled_shells": {"Cs 5p": {"electrons_per_atom": 6.0, "centre_eV": -6.31, "lower_mark_eV": -6.3, "upper_mark_eV": -6.1}, "Hg 5d": {"electrons_per_atom": 10.0, "centre_eV": -5.35, "lower_mark_eV": -5.5, "upper_mark_eV": -4.0}, "Br 4p": {"electrons_per_atom": 5.7, "centre_eV": -1.04, "lower_mark_eV": -2.7, "upper_mark_eV": -0.3}}, "shares_within_0.3_eV_of_the_valence_band_top_percent": {"Br 4p": 94, "Hg 5d": 4, "Ca 3d": 1, "the rest": 1}, "shares_within_0.3_eV_of_the_conduction_band_bottom_percent": {"Br 4p": 30, "Ca 3d": 5, "the rest": 65}, "shares_of_the_highest_filled_state_percent": {"Br 4p": 94, "Hg 5d": 4, "the rest": 1}, "shares_of_the_lowest_empty_state_percent": {"Br 4p": 26, "Ca 3d": 5, "the rest": 69}}, "structure": {"cell": {"a": 9.532, "b": 12.741, "c": 10.418, "beta": 111.11}, "sites": [["Cs", "4e", 0, 0.3524, 0.25], ["Ca", "4a", 0, 0, 0], ["Hg", "4e", 0, 0.6856, 0.25], ["Br", "4e", 0, 0.0751, 0.25], ["Br", "8f", 0.1162, 0.2092, 0.5954], ["Br", "8f", 0.1915, 0.4261, 0.9568]], "relaxed_in": "r²SCAN+rVV10", "starting_structure": "a calculated one from the Alexandria database"}, "ground_state": {"method": "r²SCAN+rVV10", "program": "our DFT code", "energy_above_hull_meV_per_atom": 48, "magnetic_order": "none"}, "notes_on_the_results": {"notes": ["The highest energy at which Cs 5p holds most of the states is −6.26 eV, and the next band begins 0.70 eV above that.", "The rest of the states lies in shells that aren't named, such as most elements' outer s, or in no orbital, as between the atoms. At the conduction-band bottom it is so large that the named shells are a poor description. Most metals' empty p shells aren't projected on, so their neighbours' counts and shares take in part of that weight."]}, "run_times": {"this_property": ["Our DFT code, r²SCAN+rVV10 single point with density of states, 2 runs (16 atoms, 48 k-points, 384-point k-mesh for the density of states): 37 to 73 s each on 16 vCPUs.", "Of these, the runs added for the analysis of the shells (methods run: r²SCAN+rVV10) used 19 vCPU-minutes.", "Of these, the runs added for the analysis of the band edges (methods run: r²SCAN+rVV10) used 9.9 vCPU-minutes.", "A calculation may also rest on runs that weren't added for it."]}}